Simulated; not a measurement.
{"material": "Ga0.75Sc0.25N with In on 2.08% of the cation sites, stress-free", "series": ["Wurtzites with 1 In on cation sites, in a cell of 48 formula units, stress-free: the host changes", "Ga0.75Sc0.25N with 1 X on cation sites, in a cell of 48 formula units, stress-free: the element X changes", "Ga0.75Sc0.25N with n In on cation sites, in a cell of 48 formula units, stress-free: the number n changes"], "method": "Plane-wave PAW DFT in our DFT code, with static nuclei, in a neutral periodic cell of 48 formula units, Ga35Sc12InN48. Structures were searched with the learned potential PET-MAD, which also proposed the steps, and relaxed on r²SCAN+rVV10's forces at the k-point (¼, ¼, ¼). Values in r²SCAN, PBEsol and LDA are each relaxed again in that functional, on its own lattice, and HSE06's are single points on the r²SCAN+rVV10 structures. Energies, gaps and charges are taken on four k-points that include Γ, after a search for lower electronic states, which also tries spin in the main method, and in the others if the gap is narrow. A gap is between the last filled and the first empty level there, a defect's included. The smooth cutoff is centred at 570 eV, or 510 eV in HSE06. The cell's size and c/a are free, and it keeps its hexagonal shape. The cations are in one fixed quasi-random arrangement. Coordinations are Hoppe's effective ones, with their weighted bond lengths. The dopants' and vacancies' sites aren't searched again in the reversed state, so it can differ in energy. Uniform reversal is a climbing elastic band on which the columns of atoms along c are held in step. The atoms are otherwise free. A barrier is its top over the starting state. That top wasn't tested for a second unstable direction, so a lower way may lie beside it. The polarisation is half the charge that a reversal moves along c, by Berry phases. Those phases, and the images' and the reversed state's energies, are at (¼, ¼, ¼). The steepest slope is the field along c at which the band's own path would run downhill throughout. Nothing is relaxed in a field, so it only estimates the intrinsic coercive field. Real films switch by nuclei and moving walls, at lower fields. The free path holds no atoms, and its barrier depends on the cell's size. It was searched with PET-MAD, on which its way between the saddles rests. The other methods have only the saddle that is highest in the main one.", "known_errors": ["The checks against measurements give mean differences, for r²SCAN+rVV10 unless another method is named. Our marks were set beforehand. A value's is in brackets, and changes between compositions or stresses have to be within 50% of their size, with 80% going the right way.", "The polarisation, against the remanent one of AlScN, AlBN, AlYN, AlGdN, GaScN and ZnMgO films: 7% off on 15 values (mark 10%); the changes are 37% off; 6 of 6 go the right way. This met our marks.", "The steepest slope of a uniform reversal's energy against its polarisation, in stress-free cells, against alloy films' coercive fields: 4.0 times as large on 9 values (mark 50%). This missed our marks. In clamped AlScN it's 6 times. Films switch by nuclei and moving walls.", "That slope's relative changes, against those of coercive fields: the changes are 39% off; 12 of 14 go the right way. This met our marks.", "Barriers have no measured values. Other dopants weren't checked, nor the effects of vacancies.", "VASP's r²SCAN+rVV10 differs by 1% on 6 barriers (of 228 meV per formula unit on average).", "In undoped crystals, on 24 barriers (of 409 meV per formula unit on average), the differences from the RPA are 3% for r²SCAN+rVV10, 4% for r²SCAN, 8% for PBEsol, 4% for LDA and 2% for HSE06.", "The free path is searched twice, the second time harder, and the lower sound one is kept. ", "Our DFT code warns that the Berry phases' mesh is coarse, but 2×2×4 k-points changed 7 polarisations by 0.2% at most.", "Another quasi-random arrangement of the dopants changed 12 uniform barriers by 4% on average, and 19 meV per formula unit at most."], "starting_state": {"r²SCAN+rVV10": {"a_A": 3.273, "c_A": 5.207, "c_over_a": 1.591, "mean_u": 0.3833, "least_and_most_buckling_of_a_column_A": [0.47, 0.66], "volume_per_cation_site_A3": 24.15, "by_element": {"Ga": {"coordination": 4.0, "bond_A": 1.956, "bader_charge_e": 1.65}, "Sc": {"coordination": 4.0, "bond_A": 2.076, "bader_charge_e": 1.89}, "In": {"coordination": 4.0, "bond_A": 2.122, "bader_charge_e": 1.53}, "N": {"coordination": 3.9, "bond_A": 1.982, "bader_charge_e": -1.71}}}, "gap_eV": {"r²SCAN+rVV10": 2.75, "HSE06": 3.57}}, "uniform_reversal": {"by the layered hexagonal structure": {"motion": "Each buckled layer flattens, and buckles the other way.", "barrier_meV_per_formula_unit": {"r²SCAN+rVV10": 268.0, "r²SCAN": 278.6, "PBEsol": 248.3, "LDA": 252.2, "HSE06": 276.5}, "polarisation_uC_per_cm2": {"r²SCAN+rVV10": 121.2, "r²SCAN": 120.9, "PBEsol": 121.3, "LDA": 123.5}, "steepest_slope_as_a_field_there_and_back_MV_per_cm": {"r²SCAN+rVV10": [25.4, 25.0], "r²SCAN": [26.7, 26.3], "PBEsol": [23.6, 23.5], "LDA": [24.2, 24.0]}, "reversed_state's_energy_meV_per_formula_unit": {"r²SCAN+rVV10": 3.9, "r²SCAN": 3.7, "PBEsol": 3.2, "LDA": 3.5}, "r²SCAN+rVV10": {"anions'_mean_travel_against_the_cations_A": 1.22, "effective_charge_of_an_anion_over_that_travel_e": -3.0, "images": {"charge_switched_uC_per_cm2": [0.0, 6.8, 16.5, 30.7, 52.2, 82.9, 121.5, 159.8, 190.7, 212.0, 226.1, 235.8, 242.3], "energy_meV_per_formula_unit": [0.0, 11.9, 46.6, 100.3, 168.6, 236.5, 267.9, 237.1, 169.6, 102.5, 50.0, 15.8, 3.9], "largest_force_left_eV_per_A": 0.03}}, "top": {"r²SCAN+rVV10": {"a_A": 3.422, "c_A": 4.58, "c_over_a": 1.338, "mean_u": 0.5006, "least_and_most_buckling_of_a_column_A": [-0.01, 0.0], "volume_per_cation_site_A3": 23.23, "by_element": {"Ga": {"coordination": 3.9, "bond_A": 1.985, "bader_charge_e": 1.68}, "Sc": {"coordination": 4.6, "bond_A": 2.119, "bader_charge_e": 1.9}, "In": {"coordination": 4.5, "bond_A": 2.152, "bader_charge_e": 1.61}, "N": {"coordination": 4.0, "bond_A": 2.019, "bader_charge_e": -1.73}}}, "gap_eV": {"r²SCAN+rVV10": 1.98, "HSE06": 2.75}}}}, "lowest_free_path_found": {"search": "PET-MAD relaxed 10 paths, towards 1 reversed state. The one that was kept, by its r²SCAN+rVV10 top, began as the route by the layered hexagonal structure, taken by single columns. It has 18 high summits in PET-MAD, of which r²SCAN+rVV10 refined 1.", "barrier_meV_per_formula_unit": {"r²SCAN+rVV10": 94.7, "r²SCAN": 91.0, "PBEsol": 88.5, "LDA": 93.3, "HSE06": 89.1}, "r²SCAN+rVV10": {"barrier_eV_per_cell": 4.55, "barrier_over_the_lowest_uniform_one": 0.35, "columns_at_the_top": {"under a fifth of the way": 14, "on their way": 1, "over four fifths of the way": 9}}, "top": {"r²SCAN+rVV10": {"a_A": 3.298, "c_A": 5.205, "c_over_a": 1.578, "mean_u": 0.4778, "least_and_most_buckling_of_a_column_A": [-0.66, 0.66], "volume_per_cation_site_A3": 24.51, "by_element": {"Ga": {"coordination": 3.9, "bond_A": 1.95, "bader_charge_e": 1.65}, "Sc": {"coordination": 4.0, "bond_A": 2.079, "bader_charge_e": 1.9}, "In": {"coordination": 3.8, "bond_A": 2.119, "bader_charge_e": 1.55}, "N": {"coordination": 3.8, "bond_A": 1.978, "bader_charge_e": -1.71}}}, "gap_eV": {"r²SCAN+rVV10": 2.42, "HSE06": 3.22}}}, "changes": {"from": "GaN with Sc on 25% of the cation sites, stress-free", "the barrier to uniform reversal by the layered hexagonal structure, in meV per formula unit": {"r²SCAN+rVV10": -0.2, "r²SCAN": -0.2, "PBEsol": 0.0, "LDA": 0.1, "HSE06": 0.4, "methods_agree_on_the_sign": "too close to tell"}, "the barrier on the lowest free path found, in meV per formula unit": {"r²SCAN+rVV10": -0.7, "r²SCAN": 0.3, "PBEsol": -0.2, "LDA": -1.1, "HSE06": 1.0, "methods_agree_on_the_sign": "too close to tell"}, "the polarisation that reverses by the layered hexagonal structure, in μC/cm²": {"r²SCAN+rVV10": -0.2, "r²SCAN": -0.2, "PBEsol": -0.2, "LDA": -0.2, "methods_agree_on_the_sign": "too close to tell"}}, "r²SCAN+rVV10_structure_at_the_top_by_the_layered_hexagonal_structure": {"cell_A": [[10.267, 0.0, 0.0], [0.0, 11.855, 0.0], [0.0, 0.0, 9.16]], "fractional_positions": {"Ga": "0.9967 0.0056 0.9680; 0.1607 0.2522 0.9657; 0.0005 0.1644 0.2232; 0.1686 0.4086 0.2207; 0.9960 0.0005 0.4731; 0.1597 0.2489 0.4747; 0.9935 0.1691 0.7181; 0.1581 0.4172 0.7182; 0.9977 0.4955 0.9694; 0.1631 0.9239 0.2195; 0.9960 0.4965 0.4710; 0.1634 0.7528 0.4727; 0.9955 0.6659 0.7198; 0.1604 0.9195 0.7208; 0.3311 0.1695 0.2203; 0.4978 0.4115 0.2232; 0.5055 0.2476 0.4751; 0.3319 0.4983 0.9672; 0.5038 0.7450 0.9680; 0.5019 0.9205 0.2187; 0.5050 0.7519 0.4728; 0.5050 0.9156 0.7226; 0.8367 0.2512 0.9715; 0.6683 0.1624 0.2198; 0.6704 0.9990 0.4725; 0.8316 0.2471 0.4706; 0.6724 0.1649 0.7248; 0.8353 0.4174 0.7197; 0.6687 0.5031 0.9728; 0.8333 0.7492 0.9700; 0.8367 0.9221 0.2229; 0.6697 0.4988 0.4692; 0.8341 0.7528 0.4715; 0.6759 0.6699 0.7178; 0.8364 0.9171 0.7192", "Sc": "0.1589 0.7531 0.9667; 0.3305 0.9993 0.9701; 0.5041 0.2528 0.9746; 0.3342 0.9978 0.4701; 0.3293 0.1712 0.7197; 0.5082 0.4190 0.7199; 0.3362 0.6678 0.2203; 0.3284 0.4931 0.4699; 0.3343 0.6694 0.7181; 0.6733 0.9953 0.9698; 0.8320 0.4100 0.2221; 0.6664 0.6697 0.2241", "In": "0.0021 0.6664 0.2218", "N": "0.9998 0.0030 0.2213; 0.1652 0.2457 0.2214; 0.9975 0.1642 0.4710; 0.1529 0.4102 0.4715; 0.9975 0.0047 0.7202; 0.1512 0.2550 0.7197; 0.9976 0.1697 0.9708; 0.1656 0.4173 0.9680; 0.0092 0.4898 0.2197; 0.1732 0.7641 0.2160; 0.0002 0.6641 0.4759; 0.1556 0.9146 0.4722; 0.9971 0.5013 0.7209; 0.1565 0.7549 0.7246; 0.9883 0.6584 0.9657; 0.1548 0.9252 0.9688; 0.3336 0.0041 0.2220; 0.5003 0.2460 0.2216; 0.3327 0.1756 0.4758; 0.5101 0.4112 0.4760; 0.3334 0.9930 0.7197; 0.5117 0.2452 0.7278; 0.3242 0.1736 0.9651; 0.5010 0.4264 0.9672; 0.3324 0.4881 0.2252; 0.5003 0.7614 0.2234; 0.3325 0.6734 0.4714; 0.5110 0.9144 0.4726; 0.3239 0.4949 0.7129; 0.5137 0.7522 0.7180; 0.3380 0.6625 0.9686; 0.5006 0.9056 0.9693; 0.6680 0.9995 0.2205; 0.8337 0.2380 0.2273; 0.6670 0.1630 0.4704; 0.8319 0.4147 0.4709; 0.6706 0.0000 0.7224; 0.8317 0.2521 0.7154; 0.6796 0.1688 0.9744; 0.8322 0.4147 0.9713; 0.6558 0.4943 0.2202; 0.8322 0.7632 0.2276; 0.6690 0.6646 0.4705; 0.8337 0.9182 0.4739; 0.6808 0.5084 0.7224; 0.8363 0.7535 0.7143; 0.6703 0.6674 0.9719; 0.8450 0.9101 0.9686"}}, "run_times": ["one route's r²SCAN+rVV10 relaxations and elastic bands in our DFT code, with starts and steps from PET-MAD (96 atoms): 769 s on 8 vCPUs (Intel Xeon).", "a search for paths with PET-MAD, and its r²SCAN+rVV10 saddles in our DFT code, 2 runs (96 atoms): 4,489 to 10,903 s each on 8 vCPUs (Intel Xeon).", "r²SCAN+rVV10 single points in our DFT code, with a search for lower electronic states and Bader charges (96 atoms): 776 s on 8 vCPUs (AMD EPYC).", "the phases, bands and saddle relaxed again in r²SCAN, in our DFT code, with steps from PET-MAD (96 atoms): 1,527 s on 8 vCPUs (Intel Xeon).", "r²SCAN single points in our DFT code, with a search for lower electronic states (96 atoms): 394 s on 8 vCPUs (AMD EPYC).", "the phases, bands and saddle relaxed again in PBEsol, in our DFT code, with steps from PET-MAD (96 atoms): 363 s on 8 vCPUs (AMD EPYC).", "PBEsol single points in our DFT code, with a search for lower electronic states (96 atoms): 119 s on 8 vCPUs (Intel Xeon).", "the phases, bands and saddle relaxed again in LDA, in our DFT code, with steps from PET-MAD (96 atoms): 520 s on 8 vCPUs (AMD EPYC).", "LDA single points in our DFT code, with a search for lower electronic states (96 atoms): 110 s on 8 vCPUs (Intel Xeon).", "HSE06 single points in our DFT code, with a search for lower electronic states (96 atoms): 1,558 s on 16 vCPUs (Intel Xeon).", "r²SCAN+rVV10 single points in our DFT code, with a search for lower electronic states and Berry phases (96 atoms): 2,017 s on 8 vCPUs (Intel Xeon).", "r²SCAN single points in our DFT code, with a search for lower electronic states and Berry phases (96 atoms): 625 s on 8 vCPUs (AMD EPYC).", "PBEsol single points in our DFT code, with a search for lower electronic states and Berry phases (96 atoms): 129 s on 8 vCPUs (AMD EPYC).", "LDA single points in our DFT code, with a search for lower electronic states and Berry phases (96 atoms): 233 s on 8 vCPUs (Intel Xeon)."]}